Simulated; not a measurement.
{"formula": "NbRuP", "space_group": "Pnma", "property": "band gap", "method": {"name": "HSE06, without phonons or spin–orbit coupling", "program": "dft", "known_error": "In our tests HSE06 closed several narrow gaps, of up to 0.3 eV, and an optical one of 0.75 eV. A zero can also be false where the real crystal has a lower symmetry."}, "values": {"band_gap_eV": 0.0}, "structure": {"cell": {"a": 6.344, "b": 3.718, "c": 7.166}, "sites": [["Nb", "4c", 0.0241, 0.25, 0.172], ["Ru", "4c", 0.1448, 0.25, 0.5625], ["P", "4c", 0.27, 0.25, 0.8758]], "relaxed_in": "r²SCAN", "starting_structure": "a calculated one from the Materials Project"}, "ground_state": {"method": "r²SCAN", "program": "dft", "energy_above_hull_meV_per_atom": 0, "band_gap_eV": 0.0, "magnetic_order": "none"}, "notes_on_the_results": {"notes": ["The valence and conduction bands overlap, by at least 0.44 eV."]}, "run_times": {"this_property": ["HSE06 single point with band energies (12 atoms, 108 k-points, bands at 9 k-points): 4.7 min on 16 vCPUs (Intel Xeon)."]}}